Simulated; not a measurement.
{"formula": "PdPb2", "space_group": "I4/mcm", "property": "the elastic constants, and the bulk, shear and Young's moduli, in a hybrid", "method": {"name": "small strains in a hybrid, starting from the crystal as relaxed in B3LYP", "program": "dft", "run_in": "B3LYP", "as_run": ["The DFT code strained the relaxed crystal in B3LYP. Its stresses are corrected for a coarse k-mesh by runs of r²SCAN. r²SCAN has next to no gap there, so a second coarse mesh checks that correction. With unscreened exchange a metal's shear constants may be further off."], "in_general": "The crystal is strained slightly along each independent direction, in the hybrid that relaxed it and its own magnetic order. Each cell's atoms are relaxed on a coarse k-mesh, and r²SCAN's change of stress on a fine one corrects for that, except in a magnetic or correlated insulator, or where a strain nearly closes r²SCAN's gap. The moduli are Hill's means at 0 K. The DFT code relaxes the crystal and each strained cell's atoms, and gives the stresses. Our own scripts combine them and fit the constants.", "caveats": ["Those differ slightly, which adds to the error of any difference between the runs, and can by itself fail a check."]}, "caution": "Some of these results are doubtful; see the notes after them.", "values": {"bulk_modulus_in_GPa": 58, "shear_modulus_in_GPa": 10, "Young's_modulus_in_GPa": 27}, "structure": {"cell": {"a": 7.025, "c": 6.144}, "sites": [["Pd", "4a", 0, 0, 0.25], ["Pb", "8h", 0.1631, 0.6631, 0]], "relaxed_in": "B3LYP", "starting_structure": "a measured one from the Crystallography Open Database"}, "notes_on_the_results": {"notes": ["The DFT code strained the relaxed crystal in B3LYP. Its stresses are corrected for a coarse k-mesh by runs of r²SCAN. r²SCAN has next to no gap there, so a second coarse mesh checks that correction. With unscreened exchange a metal's shear constants may be further off.", "Elastic constants in GPa (atoms relaxed under strains of about 2%, x along a and y in the plane of a and b): C₁₁ = 91.3, C₁₂ = 45.0, C₁₃ = 45.7, C₃₃ = 72.4, C₄₄ = 3.8, C₆₆ = 13.6.", "A polycrystal, by Hill's mean: bulk modulus 58.3 GPa, shear modulus 9.6 GPa, Young's modulus 27.3 GPa, Poisson's ratio 0.42. The crystal is so anisotropic that the mean is only a rough guide, since Reuss's and Voigt's bounds put the shear modulus between 7.1 and 12.1 GPa.", "With 216 k-points on the coarse mesh in place of 125, the bulk and shear moduli are 58.6 and 9.9 GPa, and single strains' stiffnesses move by up to 34%.", "Held at B3LYP's lattice and not its own, and with its atoms relaxed, r²SCAN gives a bulk modulus of 50.9 GPa and a shear modulus of 12.1 GPa."], "on_the_method": {"caveats": ["With 216 k-points on the coarse mesh in place of 125, the bulk and shear moduli are 58.6 and 9.9 GPa, and single strains' stiffnesses move by up to 34%."]}}, "run_times": {"this_calculation": ["r²SCAN relaxation in a fixed cell for the elastic constants, 5 runs (6 atoms, 12×12×12 k-mesh): from 35 s (4 steps) to 73 s (5 steps) on 16 vCPUs, summing to 4.5 min.", "B3LYP relaxation in a fixed cell for the elastic constants, 4 runs (6 atoms, 5×5×5 k-mesh): from 2.2 min to 3.8 min (both of those: 4 steps) on 16 vCPUs, summing to 12 min.", "r²SCAN single point for the elastic constants, 8 runs (6 atoms): from 4 s (5×5×5 k-mesh) to 7 s (6×6×6 k-mesh) on 4 vCPUs (AMD EPYC), summing to 40 s.", "r²SCAN single point for the elastic constants, 4 runs (6 atoms, 12×12×12 k-mesh): 8 to 26 s each on 16 vCPUs, summing to 54 s.", "B3LYP single point for the elastic constants, 4 runs (6 atoms, 6×6×6 k-mesh): 51 s to 2.2 min each on 16 vCPUs, summing to 5.3 min.", "Together these used 6.2 vCPU-hours."]}}